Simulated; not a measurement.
{"series": "Al through graphene with a single C vacancy, under biaxial tension", "what_changes": "the strain", "about": "These values are gathered from the members' own records, and the series may have further members that aren't given here. A pair of members is compared in the methods that have both. The methods disagree on it if two put it in opposite orders, each by more than any stated margin, and it's otherwise too close to tell if one is within that margin. Signs are counted likewise. A percentage is null where the mean size is within the margin. Agreement between methods doesn't show that they're right.", "quantities": [{"quantity": "the barrier for one neutral atom to pass through, from where it lands on the upper face (0 where it falls into the opening; a low one can hide a deep trap, as it leaves out the energy to get away), in eV", "methods_and_checks": ["Plane-wave PAW DFT in our DFT code, on a neutral, free-standing sheet. r²SCAN+rVV10 (in TaS₂ and NbS₂, rev-vdW-DF2) relaxed the minima and paths, which the learned potential PET-MAD-S 1.6 proposed, and the other functionals are single points at its structures. The barriers are unchecked, as we found no measured one for a metal's passage through a known opening. Against related measurements, mostly on supported sheets or bulk crystals, r²SCAN+rVV10 missed two of our marks. Taking a top under the free atom's energy plus 0.3 eV as passable, it gave 4 of 5 reported outcomes (3 of them inferred with DFT's help), but not the only one that was blocked, Au at bilayer silica. For K on graphene it gave a binding 46% (0.46 eV) stronger, and a height just over 7% lower, than those on graphite, against marks of 25% and 7%. It met our marks on 6 bond lengths in graphene's holes (1.2% off on average; 4 are EXAFS fits of N-doped carbon powders) and on adatoms' sites and magnetism (5 of 6 right, but not Co's site). The search can miss a lower path or minimum. A second one, with other random starts and twice the effort, moved 5 of 58 random cases' barriers by over 0.1 eV: one down by 0.4 eV (53%), and four up by 8 to 14%. Another learned potential led DFT to a barrier over 0.1 eV lower in 2 of 27 (by 4 to 5%), and to such a deeper minimum in 1 of 28 (by 7% of its binding). Cells about twice as large moved 10 barriers by 0.05 eV on average (1.5% of their mean, but 45% of the smallest), and their binding energies by up to 7%, though the cases that depend most on the k-mesh weren't among them. In 4 cases VASP, on the same structures, differed by up to 0.02 eV in the barrier (at most 8%) and up to 0.13 eV in the binding energy (29% of that one)."], "members": [{"member": "0%", "note": "In r²SCAN+rVV10 the opening holds the atom 4.5 eV more tightly than the perfect sheet does, so getting away costs more than passing.", "r²SCAN+rVV10": 1.38, "HSE06+rVV10": 1.24, "rev-vdW-DF2": 1.6, "RPBE": 1.74}, {"member": "2%", "note": "In r²SCAN+rVV10 the opening holds the atom 4.9 eV more tightly than the perfect sheet does, so getting away costs more than passing.", "r²SCAN+rVV10": 0.56, "HSE06+rVV10": 0.44, "rev-vdW-DF2": 0.75, "RPBE": 0.89}, {"member": "4%", "note": "In r²SCAN+rVV10 the opening holds the atom 5.6 eV more tightly than the perfect sheet does, so getting away costs more than passing.", "r²SCAN+rVV10": 0.04, "HSE06+rVV10": 0.0, "rev-vdW-DF2": 0.09, "RPBE": 0.13}, {"member": "6%", "note": "From above the atom relaxes as far as it does from below, so no barrier was found on the way in. What holds it back is the depth of its minimum. In r²SCAN+rVV10 the opening holds the atom 6.4 eV more tightly than the perfect sheet does, so getting away costs more than passing.", "r²SCAN+rVV10": 0.0}], "agreement": {"margin": 0.1, "all methods": {"on_each_member's_sign": {"agree": 2, "disagree": 0, "too_close_to_tell": 1}, "on_each_pair's_order": {"agree": 3, "disagree": 0}}, "HSE06+rVV10 against r²SCAN+rVV10": {"on_each_member's_sign": {"agree": 2, "disagree": 0, "too_close_to_tell": 1}, "on_each_pair's_order": {"agree": 3, "disagree": 0}, "mean_difference": -0.1, "mean_absolute_difference_as_percent_of_the_mean_size": 15.2, "mean_absolute_difference_in_changes_between_members_as_percent_of_their_mean_size": 7.5}, "rev-vdW-DF2 against r²SCAN+rVV10": {"on_each_member's_sign": {"agree": 2, "disagree": 0, "too_close_to_tell": 1}, "on_each_pair's_order": {"agree": 3, "disagree": 0}, "mean_difference": 0.153, "mean_absolute_difference_as_percent_of_the_mean_size": 23.2, "mean_absolute_difference_in_changes_between_members_as_percent_of_their_mean_size": 12.7}, "RPBE against r²SCAN+rVV10": {"on_each_member's_sign": {"agree": 2, "disagree": 0, "too_close_to_tell": 1}, "on_each_pair's_order": {"agree": 3, "disagree": 0}, "mean_difference": 0.26, "mean_absolute_difference_as_percent_of_the_mean_size": 39.4, "mean_absolute_difference_in_changes_between_members_as_percent_of_their_mean_size": 20.1}}}, {"quantity": "the atom's binding energy in the deepest minimum that was found at the opening with the sheet's atoms in their places, from the free atom (positive where it binds), in eV", "methods_and_checks": ["Plane-wave PAW DFT in our DFT code, on a neutral, free-standing sheet. r²SCAN+rVV10 (in TaS₂ and NbS₂, rev-vdW-DF2) relaxed the minima and paths, which the learned potential PET-MAD-S 1.6 proposed, and the other functionals are single points at its structures. The barriers are unchecked, as we found no measured one for a metal's passage through a known opening. Against related measurements, mostly on supported sheets or bulk crystals, r²SCAN+rVV10 missed two of our marks. Taking a top under the free atom's energy plus 0.3 eV as passable, it gave 4 of 5 reported outcomes (3 of them inferred with DFT's help), but not the only one that was blocked, Au at bilayer silica. For K on graphene it gave a binding 46% (0.46 eV) stronger, and a height just over 7% lower, than those on graphite, against marks of 25% and 7%. It met our marks on 6 bond lengths in graphene's holes (1.2% off on average; 4 are EXAFS fits of N-doped carbon powders) and on adatoms' sites and magnetism (5 of 6 right, but not Co's site). The search can miss a lower path or minimum. A second one, with other random starts and twice the effort, moved 5 of 58 random cases' barriers by over 0.1 eV: one down by 0.4 eV (53%), and four up by 8 to 14%. Another learned potential led DFT to a barrier over 0.1 eV lower in 2 of 27 (by 4 to 5%), and to such a deeper minimum in 1 of 28 (by 7% of its binding). Cells about twice as large moved 10 barriers by 0.05 eV on average (1.5% of their mean, but 45% of the smallest), and their binding energies by up to 7%, though the cases that depend most on the k-mesh weren't among them. In 4 cases VASP, on the same structures, differed by up to 0.02 eV in the barrier (at most 8%) and up to 0.13 eV in the binding energy (29% of that one)."], "members": [{"member": "0%", "r²SCAN+rVV10": 5.59, "HSE06+rVV10": 5.71, "rev-vdW-DF2": 5.41, "RPBE": 4.9}, {"member": "2%", "r²SCAN+rVV10": 6.18, "HSE06+rVV10": 6.56, "rev-vdW-DF2": 6.01, "RPBE": 5.36}, {"member": "4%", "r²SCAN+rVV10": 7.01, "HSE06+rVV10": 7.47, "rev-vdW-DF2": 6.81, "RPBE": 6.07}, {"member": "6%", "r²SCAN+rVV10": 7.95, "HSE06+rVV10": 8.4, "rev-vdW-DF2": 7.78, "RPBE": 7.04}], "agreement": {"margin": 0.1, "all methods": {"on_each_member's_sign": {"agree": 4, "disagree": 0}, "on_each_pair's_order": {"agree": 6, "disagree": 0}}, "HSE06+rVV10 against r²SCAN+rVV10": {"on_each_member's_sign": {"agree": 4, "disagree": 0}, "on_each_pair's_order": {"agree": 6, "disagree": 0}, "mean_difference": 0.353, "mean_absolute_difference_as_percent_of_the_mean_size": 5.3, "mean_absolute_difference_in_changes_between_members_as_percent_of_their_mean_size": 13.8}, "rev-vdW-DF2 against r²SCAN+rVV10": {"on_each_member's_sign": {"agree": 4, "disagree": 0}, "on_each_pair's_order": {"agree": 6, "disagree": 0}, "mean_difference": -0.18, "mean_absolute_difference_as_percent_of_the_mean_size": 2.7, "mean_absolute_difference_in_changes_between_members_as_percent_of_their_mean_size": 1.3}, "RPBE against r²SCAN+rVV10": {"on_each_member's_sign": {"agree": 4, "disagree": 0}, "on_each_pair's_order": {"agree": 6, "disagree": 0}, "mean_difference": -0.84, "mean_absolute_difference_as_percent_of_the_mean_size": 12.6, "mean_absolute_difference_in_changes_between_members_as_percent_of_their_mean_size": 10.6}}}]}